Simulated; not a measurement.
{"formula": "ZrAl2Ge2", "space_group": "Cmcm", "property": "relaxed structure and formation energy", "method": {"name": "r²SCAN", "program": "dft", "known_error": "On alloys and other crystals with few anions or none in our tests, it missed measured formation enthalpies by 0.05 eV per atom and volumes by 1.5% on average. Its competing phases and elements may have used any of our builds. Put on one zero, their energies agreed within 0.13 meV per atom in nine of ten, but about one magnetic run in fifty ended in another state."}, "notes": ["A learned potential took the relaxation's first steps, and DFT finished it. No distortion of lower symmetry was looked for, except any that an order of spins or orbitals brings, so the crystal may be unstable against one.", "The hull is built from a list of measured and predicted phases of these elements, in the same method. Most of those were relaxed by a learned potential and then loosely by DFT, which in a few left the potential's cell as it was.", "In our tests the cohesive energies of 22 transition metals missed by 0.4 eV per atom on average, and a compound carries its elements' errors in proportion.", "The states at the Fermi level are averaged over about 0.1 eV.", "A label such as Al1 counts that element's sites, in the structure's order.", "The formation energy is relative to ω-Zr (lower in r²SCAN than its usual form), fcc Al and diamond Ge.", "Our list of phases has no other structure of this formula, so none was compared."], "structure": {"cell": {"a": 3.826, "b": 23.693, "c": 3.837}, "sites": [["Zr", "4c", 0, 0.1579, 0.25], ["Al", "4c", 0, 0.5454, 0.25], ["Al", "4c", 0, 0.9554, 0.25], ["Ge", "4c", 0, 0.3746, 0.25], ["Ge", "4c", 0, 0.7499, 0.25]], "relaxed_in": "r²SCAN", "before_relaxation": {"source": "a calculated one from the Alexandria database", "space_group": "Cmcm", "cell": {"a": 3.87, "b": 23.893, "c": 3.846}, "sites": [["Zr", "4c", 0, 0.1581, 0.25], ["Al", "4c", 0, 0.5468, 0.25], ["Al", "4c", 0, 0.9544, 0.25], ["Ge", "4c", 0, 0.3724, 0.25], ["Ge", "4c", 0, 0.7496, 0.25]]}}, "values": {"formation_energy_eV_per_atom": -0.311, "energy_above_hull_meV_per_atom": 96, "cohesive_energy_eV_per_atom": 4.44, "band_gap_eV": 0.0, "states_at_fermi_level_per_eV_per_atom": 0.45, "unenhanced_sommerfeld_coefficient_mJ_per_K2_per_mol_of_atoms": 1.05, "density_g_per_cm3": 5.55, "volume_Å3_per_atom": 17.39, "magnetic_order": "none", "dimensions_of_bonding": 3, "is_polar": false, "nearest_neighbours_Å": {"Al–Ge": 2.7, "Ge–Ge": 2.71, "Zr–Ge": 2.82}, "neighbours": {"Zr": "8 Ge (4 at 2.82, 2 at 2.90 and 2 at 2.91 Å) and 4 Al (2 at 3.28 and 2 at 3.30 Å) [distorted cuboctahedron]", "Al1": "2 Ge at 2.70 Å, 8 Al (4 at 2.71, 2 at 2.87 and 2 at 2.88 Å) and 2 Zr at 3.28 Å [cuboctahedron]", "Al2": "2 Ge at 2.71 Å, 8 Al (4 at 2.71, 2 at 2.85 and 2 at 2.87 Å) and 2 Zr at 3.30 Å [cuboctahedron]", "Ge1": "4 Al (2 at 2.70 and 2 at 2.71 Å) and 4 Zr at 2.82 Å", "Ge2": "4 Ge at 2.71 Å and 4 Zr (2 at 2.90 and 2 at 2.91 Å)"}, "shortest_distances_of_other_pairs_Å": {"Zr–Zr": 3.83}, "lowest_mixture_of_other_formulas": [{"formula": "ZrAl3", "space_group": "I4/mmm", "share_of_atoms": 0.509, "formation_energy_eV_per_atom": -0.525, "structure_is_from": "the Materials Project"}, {"formula": "Ge", "share_of_atoms": 0.273}, {"formula": "Zr4AlGe7", "space_group": "I-4m2", "share_of_atoms": 0.218, "formation_energy_eV_per_atom": -0.638, "structure_is_by_analogy": true}], "energy_above_that_mixture_meV_per_atom": 96}, "notes_on_the_results": {"notes": ["No lower state came from starting with parallel or opposed spins."]}, "run_times": {"relaxation_and_ground_state": ["The learned potential PET-MAD, first guess at the structure, which DFT may not use (10 atoms): 14 s on 4 vCPUs (AMD EPYC).", "r²SCAN single point, 8 runs (10 atoms): from 9 s (240 k-points, light settings) to 27 s (243 k-points, spin-polarised, light settings) on 4 vCPUs, summing to 2.0 min.", "r²SCAN single point, 5 runs: from 9 s (10 atoms, 640 k-points) to 19 s (20 atoms, 135 k-points, spin-polarised, light settings) on 16 vCPUs (AMD EPYC), summing to 70 s.", "r²SCAN relaxation (10 atoms, 240 k-points, 6 steps): 9 s on 16 vCPUs (AMD EPYC).", "r²SCAN single point with band energies (10 atoms, 240 k-points, bands at 280 k-points): 13 s on 16 vCPUs (AMD EPYC).", "Together these used 33 vCPU-minutes."]}}